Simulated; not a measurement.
{"fragment": "CCHCHCHC", "formula": "C5H3", "face": "θ-CuAl₂(001)", "about": "Part of a network of reactions for the thermal atomic layer deposition of CuAl2 on itself. The slab was cut from the crystal at rev-vdW-DF2's lattice (a = 6.044, c = 4.870 Å), and is 7.1 Å thick, with its lowest 55% of atoms held and Al outermost. In rev-vdW-DF2 it had the lowest surface energy of 29 endings of 9 low-index faces that aren't polar, each in its smallest cell, at chemical potentials midway between those of the film's equilibria with its two neighbouring solids. In rev-vdW-DF2's tests of this slab with Cl, CO and an adatom, a finer k-mesh than the energies' moved an energy of adsorption by up to 0.07 eV (5.8%), a wider cell (where the site was the same) by 0.02 eV (1.8%), and more held layers by 0.10 eV (8.0%), where the percentages are of those energies' mean size. The film is taken to be this form of the crystal, though it may grow in another, or be amorphous.", "method": "Plane-wave PAW DFT. rev-vdW-DF2 made the structures and vibrations, from starts that learned potentials proposed, and r²SCAN+rVV10, optB88-vdW and RPBE are single points on those structures. optB88-vdW is close kin to rev-vdW-DF2, so their agreement shows little, and RPBE has no dispersion, so it binds large fragments too weakly. A star marks what is adsorbed. Each fragment is alone in its cell on a clean face, where a film that grows is crowded and rough. Energies are electronic, with no zero-point energy unless they say so. The slab is Al64Cu24, with its lowest 48 atoms held, in a cell of 1.46 nm² by 25 Å, with a dipole correction. Its k-mesh is 3×3 for structures and 3×3 for energies, which are extrapolated from a Gaussian smearing of 0.2 eV. Each energy had a search for lower electronic states. rev-vdW-DF2's also tested for a magnet, and the other methods have spin only where it found one. Free molecules and solids were relaxed in rev-vdW-DF2 too, in cells and meshes of their own, and each method has one cutoff for them and the slab. Atoms count as bonded within 1.22 times the sum of their covalent radii plus 0.1 Å, and hollows of different stacking aren't told apart. Wavenumbers are with the slab held still, so by the reduced mass the stretch of a bond to one of its atoms is too low, by up to about half where that atom is much the lighter.", "search": "The learned potential PET-MAD relaxed 112 starts, which were made by docking it at random sites. It then tried 96 changes to the lowest. Another learned potential relaxed 144 more starts. DFT relaxed 2 of the proposed structures.", "known_errors": ["Against 9 binding energies of H, O and small molecules on Ru, Rh and Ir, derived from measurements, the mean absolute error was 0.33 eV (29% of the mean size) in rev-vdW-DF2, 0.49 (43%) in r²SCAN+rVV10, 0.33 (29%) in optB88-vdW and 0.29 (25%) in RPBE. In rev-vdW-DF2, all of them were too strong. RPBE's error is mostly that of NH₃ and two alkanes, which it binds too weakly or not at all. In rev-vdW-DF2, 7 differences between them of over 0.2 eV (0.61 on average) were 25% off, and 100% had the right sign. So rev-vdW-DF2 missed our pass mark (0.2 eV and 25%, with differences under 50% off and 85% right in sign). Trends between faces are barely tested. No measured case had a halogen, a precursor or a large ligand, or was on Mo or a compound.", "A random 75 early fragments were searched again, about three times as hard and from another seed. In rev-vdW-DF2 that found a state over 0.1 eV lower (3% of a mean formation energy) in 6 of them, by at most 0.8 eV. The larger ones among them had had about 50 to 65 starts on PET-MAD, where later ones have 112."], "first_starts_that_became_something_else_on_PET-MAD": {"cyclo[CCCHCHCH]*": 11, "[C][CH]1[C]2[CH][CH]21*": 3, "CHCCHCHC*": 3, "cyclo[CCH(CHC)CH]*": 2, "others": 1}, "formation_energy_eV": {"reaction": "5 CH4(g) → CCHCHCHC* + 8.5 H2(g)", "rev-vdW-DF2": 5.99, "r²SCAN+rVV10": 6.73, "optB88-vdW": 5.75, "RPBE": 7.15, "range": "1.40 eV, 22% of their mean size (0.98 eV without RPBE)", "signs": "agree"}, "in_rev-vdW-DF2": {"bonded": "C to 3 Al (×2)", "bonds_to_the_slab_Å": {"C1–Al(s)": [2.02, 2.03, 2.03], "C8–Al(s)": [2.0, 2.01, 2.1]}, "own_bonds_Å": {"C1–C2": 1.42, "C2–H3": 1.1, "C2–C4": 1.41, "C4–H5": 1.09, "C4–C6": 1.41, "C6–H7": 1.1, "C6–C8": 1.43}, "bader_charge_e": -3.65, "bader_charges_e": {"C1": -1.8, "C2": -0.01, "H3": 0.01, "C4": -0.05, "H5": 0.01, "C6": -0.01, "H7": 0.01, "C8": -1.81}, "work_function_eV": {"clean": 4.06, "with_it": 3.96}, "largest_move_of_a_slab_atom_Å": 0.62, "wavenumbers_cm-1": "77 161 200 305 329 380 394 437 495 563 733 834 887 932 941 1106 1221 1231 1311 1431 1433 2952 2955 3054", "poses_and_their_eV_above_it_on_the_structures_mesh": [["C to 3 Al (×2)", 0.0], ["C to 3 Al (×2); C to 1 Al", 0.57]], "structure_Å": "C1 0.00 0.00 1.23; C2 -0.11 -0.28 2.62; H3 0.37 0.41 3.34; C4 -0.82 -1.33 3.23; H5 -0.80 -1.33 4.33; C6 -1.62 -2.36 2.67; H7 -2.12 -2.97 3.44; C8 -1.83 -2.72 1.31; Al(s) 1.60 -0.44 0.06; Al(s) -1.16 -1.24 0.12; Al(s) -0.44 1.66 0.17; Al(s) -3.33 -3.43 0.19; Al(s) -0.57 -4.11 0.35"}, "run_times": ["a search for a fragment's poses with the learned potential PET-MAD (96 atoms): 618 s on 16 vCPUs (AMD EPYC).", "relaxations with a learned potential, and not DFT (96 atoms): 28 s on one shared H100.", "rev-vdW-DF2 relaxation of a slab, 3 runs (88 to 96 atoms): 45 to 139 s each on 16 vCPUs (AMD EPYC).", "rev-vdW-DF2 single point on a slab, with a search for lower electronic states, 3 runs (88 to 96 atoms): 29 to 243 s each on 16 vCPUs (AMD EPYC).", "r²SCAN+rVV10 single point on a slab, with a search for lower electronic states, 2 runs (88 to 96 atoms): 112 to 128 s each on 16 vCPUs (AMD EPYC).", "optB88-vdW single point on a slab, with a search for lower electronic states, 2 runs (88 to 96 atoms): 32 to 73 s each on 16 vCPUs (AMD EPYC).", "RPBE single point on a slab, with a search for lower electronic states, 2 runs (88 to 96 atoms): 33 to 34 s each on 16 vCPUs (AMD EPYC).", "rev-vdW-DF2 force constants of an adsorbate by finite differences in the DFT code, 2 runs (96 atoms): 670 to 721 s each on 16 vCPUs (AMD EPYC)."]}